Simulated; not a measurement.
{"formula": "CaLa4Pt4", "space_group": "I4/m", "property": "optical response and colour of a metal", "method": {"name": "r²SCAN", "program": "dft", "known_error": "In our tests on 21 metals, its reflectance near 633 nm missed the measured one by 4 percentage points in the median, but by 19 to 28 in copper, TiN and AuAl₂, and in an earlier test by 38 in VN."}, "notes": ["The spectrum is that of independent particles, without local fields or spin–orbit coupling. The free electrons' damping isn't calculated, but taken as 0.1 eV. The transitions between bands are smeared by 0.1 eV, and their lifetimes, which would smooth peaks and dips, are left out.", "A reflectance is a flat surface's at normal incidence, and the colour is that of its mirror reflection in daylight. They and ε are means over polarisations. The film is free-standing and has that mean ε, and the sunlight is AM1.5G. The sphere is far smaller than the wavelength, and a value for a range is a mean over photon energy. The dip is the lowest clear local minimum from 390 to 750 nm, and its place is only rough.", "r²SCAN misplaces the f levels of La, so the transitions from or to them are unreliable.", "The lowest plasmon is taken as the first energy at which ε₁ rises through zero with an ε₂ under 2, or under 5 if that zero is sharp. The strongest peak of energy loss can lie far higher. Over 8 eV ε₁ often grazes zero, so the plasmon can be many eV wide, and another zero could have counted. Its energy hasn't been tested against measurement."], "structure": {"cell": {"a": 9.481, "c": 5.922}, "sites": [["Ca", "2a", 0, 0, 0], ["La", "8h", 0.1874, 0.3952, 0], ["Pt", "8h", 0.1034, 0.7026, 0]], "relaxed_in": "r²SCAN", "starting_structure": "a calculated one from the Alexandria database"}, "values": {"unscreened_plasma_energy_of_free_electrons_eV": 3.42, "least_unscreened_plasma_energy_over_polarisations_eV": 2.95, "polarisation_of_plasmon_and_onset": "along c", "lowest_plasmon_eV": 11.24, "interband_onset_eV": null, "reflectance_percent": {"450 nm": 23, "550 nm": 54, "633 nm": 62, "650 nm": 64}, "permittivity_at_633_nm": {"ε1": -7.8, "ε2": 12}, "dip_in_reflectance": {"wavelength_nm": 450, "reflectance_percent": 23}, "interband_ε2": {"0.5 eV": 45, "0.75 eV": 31, "1 eV": 26, "1.25 eV": 28, "1.5 eV": 28, "2 eV": 11, "3 eV": 6.5, "5 eV": 5.9}, "plasmonic_quality_−ε1/ε2_at_633_nm": 0.67, "colour_CIELAB": {"L*": 77, "a*": 2, "b*": 33, "C*": 33}, "sunlight_absorbed_by_an_opaque_piece_percent": 45, "daylight_through_a_10_nm_film_percent": 49, "width_of_hyperbolic_range_eV": 0.0, "absorption_of_a_small_sphere_in_water_um2_per_um3": {"400 to 700 nm": 25, "700 to 1350 nm": 5.4}, "mean_interband_ε2_from_800_to_2500_nm": 30}, "ground_state": {"method": "r²SCAN", "program": "dft", "energy_above_hull_meV_per_atom": 39, "magnetic_order": "none"}, "notes_on_the_results": {"notes": ["The free electrons' plasma energy is 3.42 eV (2.9 across c and 4.2 along c). The plasmon is given for light polarised along c, where the crystal conducts best. That polarisation's ε₁ first rises through zero at 0.94 eV, but with an ε₂ of 20 that is too damped to count as a plasmon. The lowest zero that is sharp, or has little loss, is the plasmon at 11.24 eV.", "Up to 8 eV, the mean ε₂ of the transitions between bands has a local peak of 12 at 4.2 eV. For light polarised along c, the ε₂ of the transitions between bands is already over 1 at 0.3 eV, the lowest energy that is looked at, so no onset is given. A clear window, in which it stays under 1 just above the plasmon, is looked for only where the plasmon lies under 5 eV.", "Between 0.5 and 5 eV, a small sphere of it in water absorbs with its most prominent peak at 2.36 eV, where its cross-section for each volume is 45 μm² per μm³ and ε is −2.7 + 4.9i for the polarisation that absorbs most. By 5 eV that cross-section has risen further, to 91. The sphere's plasmon needs ε₁ near −3.5 and a small ε₂.", "From 0.95 eV to 1.47 eV, ε₁ is negative for one polarisation and positive for another, and that is the widest of several such stretches. But to count as hyperbolic it has to be larger in size than ε₂ in both, and no such range is 0.05 eV wide. Within that stretch it comes nearest at 1.01 eV, where ε is −5.6 + 30i across c and 4.0 + 20i along c."]}, "run_times": {"this_property": ["r²SCAN single point with independent-particle optics (9 atoms, 256 k-points, 128-point k-mesh for the optics, 211 bands, k·p interpolation between the k-points): 2.1 min on 4 vCPUs (AMD EPYC)."]}}